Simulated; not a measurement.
{"formula": "FePd6Cu2", "space_group": "C2/m", "property": "plasma frequency and Fermi velocity", "method": {"name": "r²SCAN", "program": "The DFT code and BoltzTraP2 26.3.1", "known_error": "In our tests on 28 metals, its plasma frequencies missed the measured ones by 13% in the median and were mostly too high, most of all in the magnets Fe and FeSn, at 1.7 and 2.6 times the measured."}, "notes": ["BoltzTraP2 interpolated the bands from 9434 irreducible k-points. The sums over the Fermi surface are at 300 K, without spin–orbit coupling. The plasma frequency is Drude's, unscreened. All electrons are taken to have one mean free path λ, which isn't calculated. Correlations that make electrons heavier are left out.", "These are the figures of the magnetic order that is given, and can change much with that order.", "The remaining notes are on the crystal's structure and ground state.", "r²SCAN puts the magnetic metals Cr, Fe and Co too low in energy beside many of their compounds, so one that has been made can seem unstable, most of all where that element is among its competing phases.", "r²SCAN can give a metal moments that are too large, or that the real one lacks, and can choose the wrong order."], "caution": "The crystal's structure or ground state is in some doubt; see the notes after the results.", "values": {"plasma_frequency_eV": 4.22, "rms_fermi_velocity_1e5_m_per_s": 4.61, "resistivity_times_mean_free_path_1e-16_ohm_m2": 16.2, "lowest_plasma_frequency_eV": 3.94, "highest_plasma_frequency_eV": 4.69, "resistivity_times_mean_free_path_along_best_axis_1e-16_ohm_m2": 14.8, "resistivity_times_mean_free_path_along_worst_axis_1e-16_ohm_m2": 17.8, "spin_polarisation_of_current_percent": 55}, "structure": {"cell": {"a": 8.327, "b": 3.914, "c": 7.995, "beta": 104.96}, "sites": [["Fe", "2a", 0, 0, 0], ["Pd", "4i", 0.0024, 0, 0.3205], ["Pd", "4i", 0.3338, 0, 0.4444], ["Pd", "4i", 0.338, 0, 0.1035], ["Cu", "4i", 0.3281, 0, 0.7748]], "relaxed_in": "r²SCAN", "starting_structure": "a calculated one from the Alexandria database"}, "ground_state": {"method": "r²SCAN", "program": "dft", "energy_above_hull_meV_per_atom": 26, "magnetic_order": "ferromagnetic"}, "notes_on_the_results": {"notes": ["The plasma frequency is 4.69 eV at 5° from c, 3.97 at 5° from the normal to the bc plane and 3.94 along b, with a root mean square of 4.22.", "The resistivity times λ is 14.8 × 10⁻¹⁶ Ω m² at 3° from c, 16.2 along b and 17.8 at 3° from the normal to the bc plane, with a harmonic mean of 16.2.", "The mean plasma frequency is 3.71 eV for the majority spin and 2.00 eV for the minority spin, which add in squares. In these sums the two spins have 0.12 and 0.33 states per eV and atom, with root-mean-square velocities of 7.81 and 2.57 × 10⁵ m/s. With one relaxation time, the current's spin polarisation is 55%, in favour of the majority spin.", "The remaining notes are on the crystal's structure and ground state.", "The crystal lies 26 meV per atom above another structure of this formula, one built by analogy with a form of FeNi₂Pd₆, in space group Fmmm."]}, "run_times": {"this_property": ["r²SCAN single point with band energies, 41 runs (9 atoms, 784 k-points, spin-polarised): from 23 s (bands at 164 k-points) to 1.7 min (bands at 404 k-points) on 16 vCPUs, summing to 24 min.", "BoltzTraP2, band interpolation and Boltzmann transport, 3 runs (9 atoms): from 30 s (14 bands, 432 irreducible k-points) to 33 s (14 bands, 1,214 irreducible k-points) on 4 vCPUs (Intel Xeon), summing to 95 s.", "BoltzTraP2, band interpolation and Boltzmann transport, 2 runs (9 atoms, 14 bands): 65 s (3,682 irreducible k-points) and 4.3 min (9,434 irreducible k-points) on 32 vCPUs (Intel Xeon).", "Together these used 9.4 vCPU-hours."]}}